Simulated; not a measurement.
{"property": "core-level binding energies and their shifts (XPS)", "surface": "α-cristobalite SiO₂(101) with 4.9 single silanols per nm²", "species": "What this step leaves on the surface.", "step": "Co-reactant's ligand exchange, on α-cristobalite SiO₂(101) with 4.9 single silanols per nm²: first WF₆ binds at O–H and loses F as HF; and in this step NH₃ replaces the grafted group's F with NH₂, releasing HF", "equation": "O–WF₅* + NH₃ → O–WF₄(NH₂)* + HF", "notation": "A star marks what is bound to the surface. The atoms before a grafted atom count the surface's hydrogens that its ligands have taken, and it may be bonded to more.", "molecules": ["WF₆, tungsten hexafluoride", "NH₃, ammonia", "HF, hydrogen fluoride"], "structure_from": "r²SCAN+rVV10 in our DFT code relaxed it, after a search with a learned potential. In that functional the step's energy is +0.34 eV, where a negative one is downhill. That doesn't show that the step occurs, and the product may have lower forms.", "series": ["Core levels after a step on several surfaces: first WF₆ binds at X–H and loses F as HF; and in this step NH₃ replaces the grafted group's F with NH₂, releasing HF, changing the surface", "Core levels after a step on α-cristobalite SiO₂(101) with 4.9 single silanols per nm²: first MF₆ binds at O–H and loses F as HF; and in this step NH₃ replaces the grafted group's F with NH₂, releasing HF, changing the central atom M", "Core levels after a step on α-cristobalite SiO₂(101) with 4.9 single silanols per nm²: first WL₆ binds at O–H and loses L as HL; and in this step NH₃ replaces the grafted group's L with NH₂, releasing HL, changing the ligand L", "Core levels after a step on α-cristobalite SiO₂(101) with 4.9 single silanols per nm²: first WF₆ binds at O–H and loses F as HF; and in this step HY replaces the grafted group's F with Y, releasing HF, changing the molecule HY"], "slab": "The slab was cut from the bulk crystal, with two sheets of tetrahedra. Its lowest layers are held at the bulk's places, and their cut bonds are capped with H. Its top was annealed with the learned potential PET-MAD-S 1.6, and r²SCAN+rVV10 then chose among several forms. Here its cell has 64 O, 32 Si, 17 H, W, 4 F and N in all, on 1.63 nm², which makes 0.61 of the added species per nm².", "definition": "A binding energy is the energy that takes one electron out of that atom's core shell, with the other electrons relaxed and the nuclei held, as in the main line of an X-ray photoelectron spectrum (XPS). It counts from the clean face's vacuum level, with the substrate's own lines held where they are on the clean face, as spectra are aligned in practice. A measured spectrum counts from the sample's Fermi level, and so lies several eV lower, so it's the distances between the lines here, the substrate's included, that compare with one. A shift is this line less the other, so that a positive one is a higher binding energy. Its initial-state part is the change in the depth of the shell's Kohn–Sham level without a hole, and its final-state part is the rest, which is negative where the hole is better screened. Satellites, multiplets and vibrations are left out.", "method": "Plane-wave PAW DFT in VASP 6.6.1, in r²SCAN, HSE06 and PBEsol, all on that one structure, with a cutoff of 450 eV, real-space projectors, Gaussian smearing of 0.05 eV, the Γ point, and the Coulomb kernel cut off across the vacuum. The PAW files are O, Si_GW, H, W_sv_GW, F and N_GW. Each energy is the difference of two self-consistent total energies, with and without the hole (ΔSCF). The hole is spherical and has no spin, and the rest of the core is frozen. The runs have no spin. The electron leaves the slab. Our own classical correction turns the thin slab, with a hole in every cell, into a thick solid with one hole. It treats the hole as a charge in a layered dielectric (after Komsa and Pasquarello, Phys. Rev. Lett. 110, 095505, 2013), whose permittivity is the slab's own answer to a field in r²SCAN. With a hole the bands' fillings are held, with few or no empty bands, so VASP's warnings of too few bands and of their order are expected. The energy is minimised until a step gains under 3 meV, or for at most 16 steps (twice, if those still gain over 30), in PBEsol from the ground state's orbitals, and then in each other functional from the last one's. That aims at the state which grows out of the ground state, though where the hole pulls an empty level down, electrons can drift into it. Charges are Bader's, from critic2, and count the hole's own. They're only a rough guide to a shift, since a hole makes its atom's basin swell, and the border between two atoms of one element moves easily. So a species' gain of Bader electrons overstates what the hole draws from the slab, most of all where its atom is bonded to the surface. A bond here is a distance within about 0.4 Å of the sum of two covalent radii.", "scale": "The calculation gives only differences, so each functional is made to match one measured line of each element, which no shift depends on: W 4f7/2 at 31.4 eV from the Fermi level in tungsten (as given by the X-Ray Data Booklet), with HSE06 made to match r²SCAN on a smaller cell of it; F 1s at 694.31 eV in HF gas (as given by Beach, 1985); N 1s at 405.52 eV in NH3 gas (as given by Jana and Herbert, 2023); O 1s at 539.9 eV in H2O gas (as given by Ozaki et al., 2016); Si 2p3/2 at 107.1 eV in SiH4 gas (our estimate from the 107.3 eV that Ozaki et al., 2016 give for Si 2p, which we take for the doublet's centre).", "known_errors": "Our lab check was on OH, water and small molecules on oxides, half of them on TiO₂. r²SCAN missed 14 measured shifts between two lines of one element in one sample by 0.30 eV on average, or 11% of their mean size (HSE06 by 0.31 eV and PBEsol by 0.29 eV), and by 1.1 at most, and had the right sign in 14 of the 14 of 0.2 eV or more. It missed 4 distances between lines of unlike elements by 0.34 eV on average, or 0.16% (HSE06 by 0.26 eV and PBEsol by 0.53 eV), and by 0.5 at most. That met our own marks. It had no case like this one, with such a species on this sort of substrate, so these values' errors may be larger. A transition metal's own line in a compound is less sure: r²SCAN missed 6 measured shifts of Ti, Cr, Fe and Co between gases by 0.45 eV on average, or 18% (HSE06 by 0.30 eV). The scale of W is set in a metallic crystal, and carries over to other materials less well. On such scales r²SCAN's binding energies of gases were off from measurements by -0.1 to +0.1 eV for Sn, -1.2 to -0.3 eV for Ti, -1.1 to -0.3 eV for Cr, +0.3 to +0.4 eV for Fe and +0.2 to +0.9 eV for Co (at most 0.3%), and no other element was tested. A distance between such a line and another element's has that error too, and shifts between like compounds should be surer. On the molecules by which we chose the PAW files, r²SCAN's shifts differed on average from those of all-electron PySCF, whose whole core relaxes, by 0.07 eV for W (1%; 4 molecules; 0.03 eV in the final-state part alone), 0.03 eV for F (3%; 8 molecules; 0.01 eV in the final-state part alone), 0.04 eV for N (1%; 8 molecules; 0.02 eV in the final-state part alone), 0.03 eV for O (2%; 8 molecules; 0.05 eV in the final-state part alone) and 0.18 eV for Si (7%; 6 molecules; 0.11 eV in the final-state part alone). In tests on a few insulators and semiconductors, a line moved by 0.03 eV on average and 0.16 at most with the holes twice as far apart, at the same coverage (21 holes, in PBEsol); by 0.03 eV on average and 0.10 at most with a thicker slab (9 holes, in PBEsol); by 0.01 eV on average and 0.08 at most with a finer k-mesh (15 holes, in PBEsol); by 0.03 eV on average and 0.13 at most with a cutoff of 600 eV and exact projectors (9 holes, in r²SCAN). Between our thin slabs of one compound, the distance of the substrate's own lines from each other varies by up to about 0.4 eV (0.7 in SrTiO₃). No shift of a surface species from a free molecule was checked against measurements, and such a one also has the error of the face's vacuum level. The lines are for this coverage, and include the field of the species in the other cells. In three PBEsol tests outside metals, a quarter of the coverage moved a line by 0.14 to 0.37 eV, or 14 to 27% of the species' change to the vacuum level. A line also depends on its structure: bonds 0.02 Å shorter moved one molecule's Hf 4f by 0.22 eV.", "doubts_on_the_structure": ["Each line's atom is described by its bonds in the structure that was used."], "substrate": {"about": "Its own lines are of a hole on one atom near the clean slab's middle, which is only 4 Å under its outermost atoms, moved by their initial-state shifts to the mean of that element's atoms there.", "binding_energy_eV": {"Si 2p3/2": {"r²SCAN": 108.64, "HSE06": 108.69, "PBEsol": 108.4}, "O 1s": {"r²SCAN": 537.97, "HSE06": 537.95, "PBEsol": 537.94}}, "electronic_permittivity_in_the_slab's_middle_in_r²SCAN": 2.2, "change_of_the_vacuum_level_from_the_clean_face's_in_r²SCAN_eV": 0.22}, "lines": [{"line": "W 4f7/2", "atom": "W1", "which_is": "W in F4H2NW, bonded to 4 F and N, and to O of the surface", "atoms_like_it_with_itself": 1, "bond_lengths_ang": {"F": [1.85, 1.85, 1.9, 1.93], "N": [1.92], "surface O": [1.83]}, "height_over_the_clean_face's_outermost_heavy_atom_ang": 1.8, "doubt": "Its energy was slow to settle, probably as electrons drifted into a level that the hole pulls down. So every functional's value may include some or all of that transfer, and a measured line may be split, or lie higher. The functionals differ by over 1 eV, which is far more than usual.", "binding_energy_eV": {"r²SCAN": 42.91, "HSE06": 43.4, "PBEsol": 42.33}, "shifts": [{"from": "free WF6's W bonded to 6 F", "eV": {"r²SCAN": -2.96, "HSE06": -3.04, "PBEsol": -2.85}, "initial-state_part_in_r²SCAN_eV": -1.51, "final-state_part_in_r²SCAN_eV": -1.45}], "in_r²SCAN": {"bader_charge_without_and_with_the_hole_e": [3.23, 3.05], "species'_gain_of_bader_electrons_with_the_hole": 0.39, "correction_for_the_hole's_images_already_included_eV": 2.18}}, {"line": "F 1s", "atom": "F2", "which_is": "F in F4H2NW, bonded to W", "atoms_like_it_with_itself": 4, "bond_lengths_ang": {"W": [1.93]}, "hydrogen_bonds": ["accepted from O, 1.85 Å from the H", "accepted from O, 2.07 Å from the H"], "height_over_the_clean_face's_outermost_heavy_atom_ang": 1.1, "binding_energy_eV": {"r²SCAN": 691.35, "HSE06": 691.34, "PBEsol": 691.31}, "shifts": [{"from": "free WF6's F bonded to W", "eV": {"r²SCAN": -2.05, "HSE06": -2.11, "PBEsol": -2.03}, "initial-state_part_in_r²SCAN_eV": -1.25, "final-state_part_in_r²SCAN_eV": -0.8}], "in_r²SCAN": {"bader_charge_without_and_with_the_hole_e": [-0.68, 0.01], "species'_gain_of_bader_electrons_with_the_hole": 0.15, "range_of_the_like_atoms'_initial-state_shifts_from_this_one_eV": [-0.29, 0.28], "correction_for_the_hole's_images_already_included_eV": 2.18}}, {"line": "N 1s", "atom": "N3", "which_is": "N in F4H2NW, bonded to 2 H and W", "atoms_like_it_with_itself": 1, "bond_lengths_ang": {"H": [1.01, 1.02], "W": [1.92]}, "height_over_the_clean_face's_outermost_heavy_atom_ang": 1.7, "binding_energy_eV": {"r²SCAN": 404.68, "HSE06": 404.82, "PBEsol": 404.63}, "shifts": [{"from": "free NH3's N bonded to 3 H", "eV": {"r²SCAN": -0.84, "HSE06": -0.7, "PBEsol": -0.89}, "initial-state_part_in_r²SCAN_eV": 1.73, "final-state_part_in_r²SCAN_eV": -2.57}], "in_r²SCAN": {"bader_charge_without_and_with_the_hole_e": [-1.21, -1.23], "species'_gain_of_bader_electrons_with_the_hole": 0.17, "correction_for_the_hole's_images_already_included_eV": 2.22}}, {"line": "O 1s", "atom": "O4", "which_is": "surface O bonded to Si, and to W of the species", "atoms_like_it_with_itself": 1, "bond_lengths_ang": {"Si": [1.65], "species W": [1.83]}, "height_over_the_clean_face's_outermost_heavy_atom_ang": 0.1, "binding_energy_eV": {"r²SCAN": 538.44, "HSE06": 538.49, "PBEsol": 538.43}, "shifts": [{"from": "the substrate's own line", "eV": {"r²SCAN": 0.47, "HSE06": 0.53, "PBEsol": 0.49}, "initial-state_part_in_r²SCAN_eV": 1.19, "final-state_part_in_r²SCAN_eV": -0.72}], "in_r²SCAN": {"bader_charge_without_and_with_the_hole_e": [-1.28, -0.78], "correction_for_the_hole's_images_already_included_eV": 2.15}}], "agreement_of_the_functionals": {"shifts_whose_sign_they_agree_on": 4, "shifts_whose_sign_they_disagree_on": 0, "their_mean_span": "0.13 eV, or 8% of the shifts' mean size"}, "clean_face's_top_atoms'_binding_energies_in_r²SCAN_eV": ["O bonded to H and Si, 0.3 Å deep: 538.52", "O bonded to 2 Si, 1.3 Å deep: 538.13", "O bonded to 2 Si, 1.9 Å deep: 538.04", "O bonded to 2 Si, 2.9 Å deep: 537.98"], "structure": {"about": "In Å, with z along the outward normal. The atoms with lines are numbered, and the rest of the species and the slab's nearest atoms follow.", "cell_ang": [[12.857, 0.0, 0.0], [-2.052, 12.692, 0.0], [0.0, 0.0, 22.0]], "atoms": ["W1 0.00 0.00 0.00", "F2 -1.19 -1.34 -0.72", "N3 1.53 -1.16 -0.08", "O4 0.35 0.58 -1.70", "F -0.24 -0.76 1.67", "F 0.79 1.48 0.78", "F -1.64 0.94 0.18", "H 1.76 -1.81 0.66", "H 2.10 -1.35 -0.90", "Si 0.51 1.20 -3.22", "H -0.28 -2.64 -1.66", "H -2.86 -0.31 -1.40", "O 4.01 -2.70 -1.69", "O 1.77 2.19 -3.14", "O -0.85 1.97 -3.55", "O 0.69 -0.02 -4.26", "O 2.88 -1.20 -3.53", "O 0.41 -3.18 -2.05", "O -3.27 0.16 -2.14", "H -3.18 2.84 -1.43", "H 3.84 -3.65 -1.64", "Si 4.21 -2.05 -3.16", "O -2.54 -1.94 -3.63"]}, "run_times": ["the ground state of a slab in VASP, in PBEsol and then r²SCAN and then HSE06, with its answer to a field (119 atoms): 1,355 s on 16 vCPUs (AMD EPYC).", "a core hole of a slab in VASP, in PBEsol and then r²SCAN and then HSE06, 4 runs (119 atoms): 858 to 956 s each on 16 vCPUs (AMD EPYC, Intel Xeon)."]}